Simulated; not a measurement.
{"formula": "NaVO3", "space_group": "C2/c", "property": "electronic permittivity and Born charges", "method": {"name": "HSE06 perturbation theory, with the ions held, on the structure from r²SCAN", "program": "dft", "known_error": "In our tests of HSE06 on 19 crystals without moments, the electronic permittivity was typically 2% from the measured one, and at worst 35% too low."}, "notes": ["The indices and the reflectance, at normal incidence, hold well below the gap and above the vibrations, and the polarisability is by Clausius and Mossotti's relation. A single permittivity is a mean over directions, and the single index and the reflectance follow from the mean electronic permittivity. The principal indices are listed lowest first, and the birefringence is their spread.", "Tensors have x along a and y in the plane of a and b, and a Born tensor is that of the atom at its site's listed position, with a row for each direction of the field. An element's sites are numbered in the structure's order.", "The structure's stability wasn't tested in HSE06.", "The remaining notes are on the crystal's structure and ground state.", "A measured crystal that otherwise matches it is reported with a distortion to a lower symmetry, which the calculated one lacks.", "In a chromate or an alkali metal's vanadate, the gap in r²SCAN can be too wide, as four were by 15 to 23% in our tests."], "structure": {"cell": {"a": 10.615, "b": 9.424, "c": 5.877, "beta": 109.62}, "sites": [["Na", "4e", 0, 0.088, 0.25], ["Na", "4e", 0, 0.7159, 0.25], ["V", "8f", 0.2078, 0.4102, 0.2327], ["O", "8f", 0.1276, 0.1001, 0.6662], ["O", "8f", 0.1434, 0.2513, 0.1738], ["O", "8f", 0.1476, 0.4967, 0.4498]], "relaxed_in": "r²SCAN", "starting_structure": "a measured one from the Crystallography Open Database"}, "values": {"electronic_permittivity": 3.03, "refractive_index": 1.74, "principal_refractive_indices": [1.666, 1.719, 1.833], "birefringence": 0.167, "reflectance_below_the_gap": 0.073, "electronic_polarisability_Å3_per_formula_unit": 6.67, "electronic_permittivity_tensor": [[2.82, 0, -0.15], [0, 2.95, 0], [-0.15, 0, 3.32]], "born_charges_e": [{"site": "Na1", "mean": 1.28, "tensor": [[1.44, 0, 0.2], [0, 1.28, 0], [0.18, 0, 1.11]]}, {"site": "Na2", "mean": 1.16, "tensor": [[1.34, 0, 0.17], [0, 1.06, 0], [0.14, 0, 1.09]]}, {"site": "V", "mean": 3.85, "tensor": [[3.15, 0.27, -0.58], [-0.39, 3.52, -0.02], [-0.57, 0.14, 4.87]]}, {"site": "O1", "mean": -1.41, "tensor": [[-2.3, 0.08, -0.51], [0.33, -0.84, 0.17], [-0.57, 0.03, -1.09]]}, {"site": "O2", "mean": -1.42, "tensor": [[-0.99, -0.75, -0.12], [-0.61, -2.28, -0.36], [-0.11, -0.33, -0.99]]}, {"site": "O3", "mean": -2.23, "tensor": [[-1.24, 0.66, 1.04], [0.56, -1.56, -1.44], [1.09, -1.87, -3.89]]}]}, "measured": ["Measured on NaVO3 (β, metamunirite, Pnma): refractive index 1.78 (at 589 nm, least principal value)."], "ground_state": {"method": "r²SCAN", "program": "dft", "energy_above_hull_meV_per_atom": 0, "magnetic_order": "none"}, "notes_on_the_results": {"notes": ["The remaining notes are on the crystal's structure and ground state.", "The crystal's relaxation began in space group Cc with 20 atoms in the primitive cell, and ended within 0.03 Å of the higher symmetry of space group C2/c."]}, "run_times": {"this_property": ["HSE06 single point (20 atoms, 12 k-points): 18 s on 16 vCPUs (AMD EPYC).", "HSE06 DFPT permittivity and Born charges with their ground state (20 atoms, 12 k-points, further k-points of its own for the field's response): 68 s on 16 vCPUs (AMD EPYC).", "Together these used 23 vCPU-minutes."]}}